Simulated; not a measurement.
{"formula": "W2MoCr", "space_group": "P4/mmm", "property": "plasma frequency and Fermi velocity", "method": {"name": "r²SCAN", "program": "The DFT code and BoltzTraP2 26.3.1", "known_error": "In our tests on 28 metals, its plasma frequencies missed the measured ones by 13% in the median and were mostly too high, most of all in the magnets Fe and FeSn, at 1.7 and 2.6 times the measured."}, "notes": ["BoltzTraP2 interpolated the bands from 5456 irreducible k-points. The sums over the Fermi surface are at 300 K, without spin–orbit coupling. The plasma frequency is Drude's, unscreened. All electrons are taken to have one mean free path λ, which isn't calculated. Correlations that make electrons heavier are left out.", "These are the figures of the magnetic order that is given, and can change much with that order.", "The remaining notes are on the crystal's structure and ground state.", "r²SCAN puts the magnetic metals Cr, Fe and Co too low in energy beside many of their compounds, so one that has been made can seem unstable, most of all where that element is among its competing phases."], "caution": "The crystal's structure or ground state is in some doubt; see the notes after the results.", "values": {"plasma_frequency_eV": 5.67, "rms_fermi_velocity_1e5_m_per_s": 6.15, "resistivity_times_mean_free_path_1e-16_ohm_m2": 10.1, "lowest_plasma_frequency_eV": 5.66, "highest_plasma_frequency_eV": 5.68, "resistivity_times_mean_free_path_along_best_axis_1e-16_ohm_m2": 10.0, "resistivity_times_mean_free_path_along_worst_axis_1e-16_ohm_m2": 10.1, "spin_polarisation_of_current_percent": -16}, "structure": {"cell": {"a": 3.09, "c": 6.178}, "sites": [["W", "2g", 0, 0, 0.2589], ["Mo", "1c", 0.5, 0.5, 0], ["Cr", "1d", 0.5, 0.5, 0.5]], "relaxed_in": "r²SCAN", "starting_structure": "a calculated one from the Alexandria database"}, "ground_state": {"method": "r²SCAN", "program": "dft", "energy_above_hull_meV_per_atom": 109, "magnetic_order": "ferromagnetic", "kind_of_order_is_decided_in_this_method": false}, "notes_on_the_results": {"notes": ["The plasma frequency is 5.68 eV in the ab plane and 5.66 along c, with a root mean square of 5.67.", "The resistivity times λ is 10.1 × 10⁻¹⁶ Ω m² in the ab plane and 10.0 along c, with a harmonic mean of 10.1.", "The mean plasma frequency is 3.67 eV for the majority spin and 4.32 eV for the minority spin, which add in squares. In these sums the two spins have 0.19 and 0.29 states per eV and atom, with root-mean-square velocities of 6.25 and 6.08 × 10⁵ m/s. With one relaxation time, the current's spin polarisation is 16%, in favour of the minority spin.", "The remaining notes are on the crystal's structure and ground state.", "The magnetic order is undecided, since the lowest states are too close to rank with confidence. DFT often gives a metal weak moments that the real one lacks, so this one's may not be real."]}, "run_times": {"this_property": ["r²SCAN single point with band energies, 14 runs (4 atoms, 3,584 k-points, spin-polarised): from 11 s (bands at 126 k-points) to 23 s (bands at 1,012 k-points) on 16 vCPUs (AMD EPYC), summing to 3.4 min.", "BoltzTraP2, band interpolation and Boltzmann transport, 4 runs (4 atoms): from 15 s (10 bands, 126 irreducible k-points) to 62 s (12 bands, 2,024 irreducible k-points) on 4 vCPUs (AMD EPYC), summing to 2.1 min.", "BoltzTraP2, band interpolation and Boltzmann transport (4 atoms, 12 bands, 5,456 irreducible k-points): 3.4 min on 32 vCPUs (AMD EPYC).", "Together these used 2.9 vCPU-hours."]}}